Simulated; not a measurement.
{"formula": "CuV2O6", "space_group": "P-1", "property": "surface energy and band edges", "of": {"face": "(0 1 1)", "termination": "O, with V at 1.63 Å beneath it as cut"}, "method": {"name": "r²SCAN on a slab, with HSE06 for the band edges that are marked so", "program": "dft", "known_error": "Magnets with a gap are untested, and on ten faces of other crystals ionisation energies were on average 0.8 eV too low in r²SCAN and 0.4 eV off in HSE06, and up to 1.7 and 1.1 too low."}, "notes": ["The slab was started in the crystal's magnetic order, and no other was tried at the face.", "The moments are sizes, for each element's outermost atoms, however deep those lie. Each is within a sphere whose radius is about 0.4 of its atom's shortest bond, so a change in that bond at the face changes the value by that alone.", "The cut isn't flat, but goes round some atoms.", "The cut breaks 7.6 Cu–O (1.89 Å) bonds per nm², for the two new faces together.", "The slab's atoms weren't shaken in DFT, so any distortion that orders the orbitals at the face may have been missed. In our tests with a U on six faces whose ions have a choice of orbitals, shaking lowered two surface energies, by 12 and 23%.", "The slab is bare and stoichiometric. A learned potential (PET-OMat) chose its cut and starting positions, from which r²SCAN relaxed it, with its middle held. A reconstruction may have been missed.", "The remaining notes are on the crystal's structure and ground state.", "r²SCAN can choose the wrong magnetic order, or give one to a crystal that really has none."], "caution": "The crystal's structure or ground state is in some doubt; see the notes after the results.", "values": {"surface_energy_J_per_m2": 0.63, "ionisation_energy_eV": 8.61, "electron_affinity_eV": 7.26, "ionisation_energy_hse06_eV": 9.73, "electron_affinity_hse06_eV": 6.41, "gap_at_face_eV": 1.35, "tensile_surface_stress_averaged_over_directions_N_per_m": -0.1, "outer_atoms_move_out_from_slab_middle_A": {"O": -0.17}, "moment_within_spheres_of_topmost_atoms_μB": {"Cu": 0.61}, "their_moment_within_spheres_in_the_crystal_μB": {"Cu": 0.65}}, "structure": {"cell": {"a": 3.592, "b": 4.904, "c": 6.681, "alpha": 77.6, "beta": 86.51, "gamma": 73.87}, "sites": [["Cu", "1a", 0, 0, 0], ["V", "2i", 0.2122, 0.548, 0.681], ["O", "2i", 0.081, 0.8651, 0.752], ["O", "2i", 0.2856, 0.2825, 0.8877], ["O", "2i", 0.2733, 0.4688, 0.3986]], "relaxed_in": "r²SCAN", "starting_structure": "a calculated one from the Materials Project", "slab": {"atoms": 45, "thickness_A": 21.0, "surface_cell": {"a": 3.59, "b": 7.39, "gamma": 82.6}}}, "ground_state": {"method": "r²SCAN", "program": "dft", "energy_above_hull_meV_per_atom": 0, "magnetic_order": "ferromagnetic", "kind_of_order_is_decided_in_this_method": false}, "notes_on_the_results": {"notes": ["The remaining notes are on the crystal's structure and ground state.", "The magnetic order is undecided, since the lowest states are too close to rank with confidence.", "The gap depends on the order: in r²SCAN and on the same k-points, another state, with opposed spins and no net moment, has a gap that is 0.07 eV wider.", "Without a U, the gap in r²SCAN of a compound with moments on an open d shell can be several times too narrow."]}, "run_times": {"this_property": ["The learned potential PET-OMat, first guess at the structure, which DFT may not use (9 atoms): 13 s on 4 vCPUs (Intel Xeon).", "The learned potential PET-OMat, screening and relaxations of candidate slabs, 3 runs (at most 96 atoms): from 51 s (1 face) to 5.0 min (15 faces) on 16 vCPUs (Intel Xeon), summing to 7.0 min.", "r²SCAN relaxation in a fixed cell, 5 runs (spin-polarised, cell with vacuum): from 1.8 min (27 atoms, 15 k-points, 9 steps) to 12 min (54 atoms, 9 k-points, 16 steps) on 16 vCPUs (AMD EPYC), summing to 27 min.", "r²SCAN single point, 8 runs (spin-polarised): from 19 s (36 atoms, 6 k-points, cell with vacuum) to 3.5 min (54 atoms, 20 k-points, cell with vacuum) on 16 vCPUs, summing to 12 min.", "r²SCAN single point, 2 runs (9 atoms, spin-polarised): 35 s (108 k-points) and 46 s (120 k-points) on 4 vCPUs (Intel Xeon).", "r²SCAN single point with band energies, 2 runs (spin-polarised, cell with vacuum): 1.8 min (54 atoms, 15 k-points, bands at 29 k-points) and 2.0 min (45 atoms, 18 k-points, bands at 38 k-points) on 16 vCPUs (AMD EPYC).", "r²SCAN single point with band energies (9 atoms, 72 k-points, bands at 1 k-point, spin-polarised): 42 s on 4 vCPUs (Intel Xeon).", "HSE06 single point with band energies (9 atoms, 72 k-points, bands at 4 k-points, spin-polarised): 1.8 min on 16 vCPUs (Intel Xeon).", "HSE06 single point, 2 runs (spin-polarised, cell with vacuum): 6.3 min (27 atoms, 8 k-points) and 13 min (36 atoms, 6 k-points) on 16 vCPUs.", "Together these used 19 vCPU-hours.", "These runs were for 3 cuts of its faces together."]}}